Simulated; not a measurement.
{"formula": "Ir3Ga", "space_group": "I4/mmm", "property": "Bader charges", "method": {"name": "r²SCAN, with Bader's analysis of the density", "program": "our DFT code", "known_error": "In our tests on over 100 crystals, our DFT code's and VASP's mean charges of an element differed by 0.01 e in the median, and by about 0.3 e at most, in perchlorates, where our DFT code's match a calculation with all the electrons."}, "notes": ["Sites are numbered by element in the order of the structure's list, and are given only where an element's atoms differ by 0.05 e or more.", "A Bader charge is not an oxidation state: in a salt it's usually smaller, and in an alloy it also counts how the atoms share the space.", "Our own script averages the atoms' charges, and gives any maximum of the density on a bond between two like atoms of a non-metal or metalloid to those atoms.", "Electrons between the atoms, as in an electride, count as an atom's unless the density has a maximum there.", "The values leave out spin–orbit coupling."], "values": {"mean_charges_e": {"Ir": -0.3, "Ga": 0.9}, "charges_of_unlike_sites_e": {"Ir1": -0.21, "Ir2": -0.34}, "mean_basin_volumes_Å3": {"Ir": 15.6, "Ga": 9.7}}, "structure": {"cell": {"a": 3.888, "c": 7.491}, "sites": [["Ir", "2a", 0, 0, 0], ["Ir", "4d", 0, 0.5, 0.25], ["Ga", "2b", 0, 0, 0.5]], "relaxed_in": "r²SCAN", "starting_structure": "a calculated one from the Alexandria database"}, "ground_state": {"method": "r²SCAN", "program": "our DFT code", "energy_above_hull_meV_per_atom": 67, "magnetic_order": "none"}, "notes_on_the_results": {"notes": ["The remaining notes are on the crystal's structure and ground state.", "Spin–orbit coupling takes the ground state's density of states at the Fermi level from 0.45 to 0.54 per eV per atom."]}, "run_times": {"this_property": ["Our DFT code, r²SCAN single point with Bader charges (4 atoms, 3,888 k-points): 23 s on 4 vCPUs (AMD EPYC)."]}}